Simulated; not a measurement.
{"formula": "Ba2Sr2Bi2S", "space_group": "I4/mmm", "property": "refractive index and optical absorption", "method": {"name": "r²SCAN+rVV10 by independent particles, moved to HSE06's gap, without excitons, local fields, phonons or spin–orbit coupling", "program": "dft", "known_error": "In our test on PbTe, whose gap spin–orbit coupling nearly closes, this method falsely made it a solar cell of 28% efficiency."}, "notes": ["If p, d or f levels of Bi form a band edge, spin–orbit coupling mixes them, which can shrink the spread between polarisations.", "The onsets share the error of HSE06's gap. In our tests on 56 compounds of Tl, Pb or Bi, HSE06 without spin–orbit coupling missed the measured gap by 0.5 eV on average, and was usually too wide.", "Coordinates of k are in the reciprocal axes of the conventional cell.", "The remaining notes are on the crystal's structure and ground state.", "The ground state's two gaps alone don't show whether spin–orbit coupling has inverted the bands.", "Without spin–orbit coupling, the gap in r²SCAN+rVV10 of a compound of Pb, Bi or Po can be far wider than the real one, as it is in PbTe and Bi₂Te₃.", "With spin–orbit coupling a gap in r²SCAN+rVV10 is usually too narrow, unless the bands are inverted, so it needn't be nearer the real one than the gap without."], "caution": "Some of these results are doubtful; see the notes after them.", "structure": {"cell": {"a": 5.515, "c": 18.292}, "sites": [["Ba", "4e", 0, 0, 0.1749], ["Sr", "4c", 0, 0.5, 0], ["Bi", "4e", 0, 0, 0.3694], ["S", "2a", 0, 0, 0]], "relaxed_in": "r²SCAN+rVV10", "starting_structure": "a calculated one from the Alexandria database"}, "values": {"refractive_index_at_long_wavelengths": 2.98, "electronic_permittivity": 8.86, "refractive_index_at_589_nm": 3.62, "refractive_index_at_589_nm_by_polarisation": {"across c": 3.66, "along c": 3.6}, "birefringence_at_long_wavelengths": 0.169, "birefringence_at_589_nm": 0.057, "abbe_number": null, "onset_of_direct_absorption_at_1_per_μm_eV": 1.19, "onset_above_band_gap_eV": 0.12, "onset_of_direct_absorption_at_10_per_μm_eV": 1.81, "direct_absorption_at_589_nm_per_μm": 20, "efficiency_of_an_ideal_solar_cell_0.5_μm_thick_by_direct_absorption_percent": 28.6}, "ground_state": {"method": "r²SCAN+rVV10", "program": "dft", "energy_above_hull_meV_per_atom": 17, "magnetic_order": "none"}, "notes_on_the_results": {"notes": ["Spin–orbit coupling takes much of HSE06's gap, so this spectrum, which lacks it, may be far from the real one.", "Every transition is moved up by 0.21 eV, which makes the least direct gap 1.17 eV, as in HSE06. The band gap in HSE06 is 1.07 eV, and without phonons nothing is absorbed between the two.", "The transition across r²SCAN+rVV10's least direct gap, at the zone-boundary point k = (0, 0, 1), is allowed: its Kane energy 2|p|²/m is 2.63 eV, as a mean over polarisations (3.9 across c and 0.00 along c). That is summed over the 2 transitions within about 0.03 eV of the lowest.", "Some polarisation reaches 1 per μm at 1.18 eV, and at 1.43 eV all of them do, a spread of 0.26 eV. By axis, it is first reached at 1.18 eV across c and 1.43 eV along c.", "Up to 8 eV, the mean ε₂, smoothed, has peaks of 10 at 2.8 eV and 11 at 4.0 eV.", "Light of 589 nm lies above the direct gap, so the index there is the real part of a complex one, which we haven't tested and which can change fast with the wavelength. The mean index doesn't rise from 656 nm to 486, where it is 3.66 and 3.10, so it has no Abbe number.", "Sunlight (AM1.5G) offers 44.7 mA/cm² above the band gap of 1.07 eV, of which a film 500 nm thick on a mirror, with no reflection at its front, absorbs 39.8 by direct transitions. With only the radiative loss of a perfect absorber with that gap, a film's efficiency would be 28.6%.", "Spin–orbit coupling, which is left out, narrows the least direct gap by 0.55 eV, and may move the onsets by as much. A solar cell's efficiency could be far from this one.", "Spin–orbit coupling may invert these bands, which would make this spectrum's edge false."]}, "run_times": {"this_property": ["HSE06 single point with band energies (7 atoms, 75 k-points, bands at 2 k-points): 34 s on 16 vCPUs (AMD EPYC).", "r²SCAN+rVV10 single point with independent-particle optics, 2 runs (7 atoms, 147 k-points): 23 s (1 k-point for the optics, 33 empty bands) and 2.3 min (67 empty bands) on 4 vCPUs (AMD EPYC).", "Together these used 20 vCPU-minutes."]}}